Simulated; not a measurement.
{"formula": "AlF3", "space_group": "Pm-3m", "property": "shifts of the vibrations at Γ with pressure", "method": {"name": "harmonic modes at Γ, from force constants by perturbation theory in r²SCAN, in cells with 2% less and more volume, with the shape and atoms relaxed", "program": "The DFT code, with our own scripts for the modes and their slopes", "known_error": "In our tests on 14 insulators without moments, half of 62 measured slopes, all under 10 cm⁻¹ per GPa, were met within 0.4, and nine in ten within 1.1."}, "notes": ["A Grüneisen parameter is −d ln ν/d ln V, and a slope is that times the frequency over the bulk modulus, both at zero pressure and 0 K.", "Polar modes are taken at their transverse frequencies.", "In our tests, two codes' Grüneisen parameters differed by up to 0.15 for lines above 170 cm⁻¹, and mostly by up to 0.4 for those from 90 to 150, and none under 90 was compared.", "The remaining notes are on the crystal's structure and ground state.", "A real form can lie above another if it is made at high pressure or temperature. DFT can also misrank two forms, as r²SCAN puts rutile above anatase, and hcp Co above bcc.", "The gap of a halide in r²SCAN is typically 25 to 35% too narrow, by our tests."], "caution": "Some of these results are doubtful; see the notes after them.", "values": {"highest_mode_slope_cm-1_per_GPa": 11.5, "highest_mode_gruneisen_parameter": 2.35, "least_gruneisen_parameter_of_modes_from_50_cm-1": -0.1, "modes": [{"frequency_cm-1": 229, "symmetry": "T2u", "allowed_in": "neither Raman nor infrared", "gruneisen_parameter": -0.1, "slope_cm-1_per_GPa": -0.2, "kinetic_energy_and_motion": "F 100%"}, {"frequency_cm-1": 334, "symmetry": "T1u", "allowed_in": "infrared", "gruneisen_parameter": 0.31, "slope_cm-1_per_GPa": 0.8, "kinetic_energy_and_motion": "F 55%, Al 45%"}, {"frequency_cm-1": 665, "symmetry": "T1u", "allowed_in": "infrared", "gruneisen_parameter": 2.35, "slope_cm-1_per_GPa": 11.5, "kinetic_energy_and_motion": "F 77%, Al 23%; stretches Al–F"}], "bulk_modulus_GPa": 136}, "measured": ["Measured on AlF3 (R-3c): bulk modulus 53.06 GPa (powder, 295 K, diamond-anvil X-ray diffraction)."], "structure": {"cell": {"a": 3.596}, "sites": [["Al", "1a", 0, 0, 0], ["F", "3d", 0.5, 0, 0]], "relaxed_in": "r²SCAN", "starting_structure": "a calculated one from the Materials Project"}, "ground_state": {"method": "r²SCAN", "program": "dft", "energy_above_hull_meV_per_atom": 10, "magnetic_order": "none"}, "notes_on_the_results": {"notes": ["Its harmonic spectrum, by frozen waves, has a mode of 62i cm⁻¹ at R, so the crystal may distort at 0 K, and all of this is for the undistorted structure.", "The remaining notes are on the crystal's structure and ground state.", "The crystal's relaxation began in space group P321 with 12 atoms in the primitive cell, and ended within 0.03 Å of the higher symmetry of space group Pm-3m.", "The crystal lies 10 meV per atom above another structure of this formula, a measured one (COD 1000467) in space group R-3c."]}, "run_times": {"this_property": ["r²SCAN relaxation in a fixed cell, 3 runs (4 atoms, 864 k-points, 1 step): 4 to 5 s each on 4 vCPUs (AMD EPYC), summing to 14 s.", "r²SCAN DFPT Γ-point phonons with their ground state, 3 runs (4 atoms, 256 k-points): 8 to 9 s each on 4 vCPUs (AMD EPYC), summing to 26 s.", "Together these used 2.7 vCPU-minutes."]}}